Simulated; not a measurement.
{"formula": "La5Ru2Au", "space_group": "I4/mcm", "property": "relaxed structure and formation energy", "method": {"name": "r²SCAN", "program": "dft", "known_error": "On alloys and other crystals with few anions or none in our tests, it missed measured formation enthalpies by 0.05 eV per atom and volumes by 1.5% on average. Its competing phases and elements may have used any of our builds. Put on one zero, their energies agreed within 0.13 meV per atom in nine of ten, but about one magnetic run in fifty ended in another state."}, "notes": ["A learned potential took the relaxation's first steps, and DFT finished it. No distortion of lower symmetry was looked for, except any that an order of spins or orbitals brings, so the crystal may be unstable against one.", "The values with spin–orbit coupling rest on a further run, with no atom moved. All the others leave it out.", "The hull is built from a list of measured and predicted phases of these elements, in the same method. Most of those were relaxed by a learned potential and then loosely by DFT, which in a few left the potential's cell as it was.", "In our tests the cohesive energies of 22 transition metals missed by 0.4 eV per atom on average, and a compound carries its elements' errors in proportion.", "The states at the Fermi level are averaged over about 0.1 eV.", "A label such as La1 counts that element's sites, in the structure's order.", "The formation energy is relative to double hcp La, hcp Ru and fcc Au.", "Our list of phases has no other structure of this formula, so none was compared."], "structure": {"cell": {"a": 7.893, "c": 14.145}, "sites": [["La", "4c", 0, 0, 0], ["La", "16l", 0.1659, 0.6659, 0.1324], ["Ru", "8h", 0.3582, 0.8582, 0], ["Au", "4a", 0, 0, 0.25]], "relaxed_in": "r²SCAN", "before_relaxation": {"source": "a calculated one from the Alexandria database", "space_group": "I4/mcm", "cell": {"a": 7.912, "c": 14.143}, "sites": [["La", "4c", 0, 0, 0], ["La", "16l", 0.1657, 0.6657, 0.1333], ["Ru", "8h", 0.3601, 0.8601, 0], ["Au", "4a", 0, 0, 0.25]]}}, "values": {"formation_energy_eV_per_atom": -0.45, "energy_above_hull_meV_per_atom": 20, "cohesive_energy_eV_per_atom": 4.91, "band_gap_eV": 0.0, "states_at_fermi_level_per_eV_per_atom": 0.7, "unenhanced_sommerfeld_coefficient_mJ_per_K2_per_mol_of_atoms": 1.65, "density_g_per_cm3": 8.24, "volume_Å3_per_atom": 27.54, "magnetic_order": "none", "formation_energy_with_spin_orbit_eV_per_atom": -0.456, "band_gap_with_spin_orbit_eV": 0.0, "states_at_fermi_level_with_spin_orbit_per_eV_per_atom": 0.69, "dimensions_of_bonding": 3, "is_polar": false, "nearest_neighbours_Å": {"La–Ru": 2.85, "La–Au": 3.38}, "neighbours": {"La1": "4 Ru at 3.04 Å, 8 La at 3.49 Å and 2 Au at 3.54 Å", "La2": "3 Ru (1 at 2.85 and 2 at 3.07 Å), 2 Au at 3.38 Å and 5 La at 3.49 to 3.82 Å", "Ru": "8 La (2 at 2.85, 2 at 3.04 and 4 at 3.07 Å) and 1 Ru at 3.17 Å", "Au": "10 La (8 at 3.38 and 2 at 3.54 Å)"}, "lowest_mixture_of_other_formulas": [{"formula": "La3RuAu", "space_group": "Pnma", "share_of_atoms": 0.625, "formation_energy_eV_per_atom": -0.56, "structure_is_by_analogy": true}, {"formula": "La2Ru", "space_group": "Pnma", "share_of_atoms": 0.375, "formation_energy_eV_per_atom": -0.319, "structure_is_from": "OQMD"}], "energy_above_that_mixture_meV_per_atom": 20}, "notes_on_the_results": {"notes": ["The relaxed crystal is itself among the listed phases, one from Alexandria.", "No lower state came from starting with parallel spins. The first, coarse run had moments, which died in the relaxation."]}, "run_times": {"relaxation_and_ground_state": ["The learned potential PET-MAD, first guess at the structure, which DFT may not use (16 atoms): 13 s on 4 vCPUs (AMD EPYC).", "r²SCAN single point, 5 runs (16 atoms): from 21 s (75 k-points, light settings) to 43 s (200 k-points) on 4 vCPUs (AMD EPYC), summing to 2.6 min.", "r²SCAN relaxation, 2 runs (16 atoms, 5×5×5 k-mesh, spin-polarised): 31 s (6 steps) and 52 s (7 steps) on 16 vCPUs (AMD EPYC).", "r²SCAN single point with band energies (16 atoms, 5×5×5 k-mesh, bands at 70 k-points): 21 s on 16 vCPUs (AMD EPYC).", "r²SCAN single point with density of states (16 atoms, 75 k-points, 600-point k-mesh for the density of states): 18 s on 16 vCPUs (AMD EPYC).", "r²SCAN+SOC single point with density of states (16 atoms, 75 k-points, 600-point k-mesh for the density of states): 71 s on 16 vCPUs (AMD EPYC).", "Together these used 63 vCPU-minutes."]}}